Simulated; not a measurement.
{"formula": "KHoBeF6", "space_group": "P2_1/m", "property": "core-level shift in X-ray photoemission", "of": {"line": "Be 1s", "reference": "beryllium, in space group 194"}, "method": {"name": "r²SCAN without spin–orbit coupling, with a core electron taken out of one atom in a supercell of 72 atoms, and the valence electrons relaxed (ΔSCF). Our own script subtracts the reference crystal's result", "program": "VASP 6.6.1, with our DFT code and pydefect 0.10.1 for a charged supercell's images", "known_error": "Our only tests on halides were five lines of Cl, Br and I, whose shifts lay from 0.3 eV below rough measured ones to 1.7 above them, and in oxides with a gap most shifts were about 1 eV too high."}, "notes": ["The hole leaves the supercell charged. The screening part includes a correction of +0.98 eV for its periodic images, with the electrons' permittivity of 2.1 to 2.2 that our DFT code gives in r²SCAN.", "Counted from the valence band's top, as the known error's measurements of such crystals are too, a shift tells as much of that top as of the atom's charge. Counted from the Fermi level, as most spectra are, the line would lie higher by up to that top's real distance from the conduction band. The top is r²SCAN's, whose error differs between kinds of state, so a small shift between two crystals with unlike tops may be the functional's.", "The 4f electrons of Ho are held in the core, so the line is counted from a valence band's top that leaves out their levels, though those may be the real crystal's highest filled ones.", "A positive shift is a higher binding energy than the reference's. The initial-state part is from the level's depth in the ground state, and the screening part is positive where the hole is screened less well than in the reference. Satellites, vibrations and surfaces are left out.", "The level's depth is from the crystal's own cell, and the screening part from two runs of the supercell with the same settings, with the hole and without. There the hole's atom is a species of its own, and the others may have softer PAW files.", "The reference was calculated at its measured structure.", "The remaining notes are on the crystal's structure and ground state.", "Ho is calculated as trivalent, with its 4f electrons held in the core, so their moment and levels are left out. Its PAW file is pslibrary's, regenerated with an added f projector that was set by agreement with VASP.", "The gap in r²SCAN is usually too narrow, but the 4f levels that are left out, above all Pr's and Tb's, can really lie inside a wide gap, and make the real one narrower still."], "structure": {"cell": {"a": 6.29, "b": 5.781, "c": 6.936, "beta": 112.89}, "sites": [["K", "2e", 0.0701, 0.25, 0.2078], ["Ho", "2e", 0.3867, 0.25, 0.8212], ["Be", "2e", 0.7668, 0.25, 0.5357], ["F", "2e", 0.5509, 0.25, 0.5856], ["F", "2e", 0.9878, 0.25, 0.7413], ["F", "4f", 0.2291, 0.5351, 0.5964], ["F", "4f", 0.3202, 0.5019, 0.0377]], "relaxed_in": "r²SCAN", "starting_structure": "a calculated one from the Materials Project"}, "values": {"binding_energy_from_the_valence_band_top_eV": 110.23, "binding_energy_shift_eV": -1.57, "initial_state_part_eV": -5.43, "screening_part_eV": 3.86, "counted_from": "the valence band's top", "reference_counted_from": "the Fermi level"}, "ground_state": {"method": "r²SCAN", "program": "our DFT code", "energy_above_hull_meV_per_atom": 0, "magnetic_order_without_4f_moments": "none"}, "run_times": {"this_property": ["Our DFT code, r²SCAN DFPT permittivity and Born charges with their ground state (18 atoms, 40 k-points): 77 s on 16 vCPUs (AMD EPYC).", "pydefect, image-charge correction: 2 s on 4 vCPUs (AMD EPYC).", "Its runs, timed or not, include those on its reference."]}}